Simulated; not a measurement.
{"formula": "C5H8N10", "space_group": "P2_1", "property": "band gap under pressure", "method": {"name": "r²SCAN+rVV10, from cells of slightly less and more volume with the shape and atoms relaxed, at 0 K", "program": "dft", "known_error": "In our tests of r²SCAN on nine mostly stiff crystals without moments, the gap's dE/d ln V was on average 1.0 eV from the measured one and its dE/dP 7 meV per GPa, though a soft crystal's error per GPa can be many times that."}, "notes": ["Its molecules, chains or layers are only weakly bound to one another, so the modulus, and any slope per GPa, is rough.", "The remaining notes are on the crystal's structure and ground state.", "In a crystal of molecules, the gap in r²SCAN+rVV10 was typically 35 to 45% narrower than by G₀W₀ in our tests."], "caution": "The crystal's structure or ground state is in some doubt; see the notes after the results.", "structure": {"cell": {"a": 3.537, "b": 15.835, "c": 8.249, "beta": 102.4}, "sites": [["C", "2a", 0.0185, 0, 0.0602], ["C", "2a", 0.1055, 0.3172, 0.101], ["C", "2a", 0.13, 0.2141, 0.596], ["C", "2a", 0.1938, 0.4756, 0.0968], ["C", "2a", 0.2503, 0.3952, 0.1685], ["H", "2a", 0.0911, 0.884, 0.3076], ["H", "2a", 0.1227, 0.0907, 0.5241], ["H", "2a", 0.0989, 0.6678, 0.7439], ["H", "2a", 0.2122, 0.7998, 0.5538], ["H", "2a", 0.2275, 0.4056, 0.5808], ["H", "2a", 0.4414, 0.6152, 0.6819], ["H", "2a", 0.4654, 0.2528, 0.8103], ["H", "2a", 0.4868, 0.1435, 0.7729], ["N", "2a", 0.0201, 0.754, 0.9574], ["N", "2a", -0.0099, 0.148, 0.5002], ["N", "2a", 0.0094, 0.2916, 0.5462], ["N", "2a", 0.1379, 0.3601, 0.6511], ["N", "2a", 0.1936, 0.0187, 0.1905], ["N", "2a", 0.2562, 0.6648, 0.6541], ["N", "2a", 0.3872, 0.5305, 0.2095], ["N", "2a", 0.3848, 0.2026, 0.7364], ["N", "2a", 0.4475, 0.9865, 0.6579], ["N", "2a", 0.4757, 0.4046, 0.3218]], "relaxed_in": "r²SCAN+rVV10", "starting_structure": "a measured one from the Crystallography Open Database"}, "values": {"gap_slope_with_pressure_meV_per_GPa": -190, "gap_slope_with_log_volume_eV": 2.81, "least_direct_gap_slope_with_log_volume_eV": 2.63, "hydrostatic_bulk_modulus_GPa": 14.8}, "ground_state": {"method": "r²SCAN+rVV10", "program": "dft", "energy_above_hull_meV_per_atom": 290, "band_gap_eV": 3.46, "magnetic_order": "none"}, "notes_on_the_results": {"notes": ["With 2% less and more volume (steps of 0.02 in ln V), and the shape and atoms relaxed, the pressure changes by +0.32 and −0.27 GPa, which is a bulk modulus of 14.8 GPa. Each 1% of volume changes a by 0.63%, b by 0.14% and c by 0.31%, and the angles too.", "The r²SCAN+rVV10 gap changes by −56 meV when squeezed and by +57 meV when stretched, so dE/d ln V is 2.81 eV and dE/dP is −189.6 meV per GPa.", "The least direct gap changes by −52 meV when squeezed and by +54 meV when stretched, so its dE/d ln V is 2.63 eV and its dE/dP is −177.7 meV per GPa.", "The remaining notes are on the crystal's structure and ground state.", "Its volume ends 7% smaller and its cell's a ends 6% shorter than in the measured structure from which it began. The calculation leaves out thermal and zero-point expansion."]}, "run_times": {"this_property": ["r²SCAN+rVV10 relaxation in a fixed cell, 9 runs (46 atoms, 88 k-points): from 25 s (4 steps) to 2.3 min (11 steps) on 16 vCPUs, summing to 12 min.", "r²SCAN+rVV10 single point with band energies, 3 runs (46 atoms, 24 k-points): from 12 s to 13 s (both of those: bands at 60 k-points) on 16 vCPUs (AMD EPYC), summing to 38 s.", "Together these used 3.3 vCPU-hours."]}}